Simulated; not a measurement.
{"formula": "LaCo2SbAs", "space_group": "P4/nmm", "property": "orbital make-up of the electronic states", "method": {"name": "r²SCAN, with Löwdin's projections of the states", "program": "our DFT code", "known_error": "In our tests on 61 crystals, our DFT code and VASP agreed within 0.05 eV on a centre and 1 point on a share nine times in ten, but another choice of orbitals often changes a share by 10 to 60% of itself, and typically moves a centre by 0.1 eV, or by 0.3 for an early metal's d and 0.7 for a metal's p."}, "notes": ["Our DFT code projects the states on free atoms' orbitals, made orthogonal by Löwdin's method, and our own script averages over energy, so counts and shares are approximate.", "A shell's centre is the mean energy of the middle 80% of its filled states, over all its element's atoms, and its marks are the means around their 10% and 90% points. Its count includes its share of the bonds, so a formally empty shell has one too.", "Energies are from the Fermi level, and states are counted down to −12 eV, or −17 for La 5d, Sb 5s, Sb 5p, As 4s and As 4p. A shell may have gaps between its marks, so its centre is a mean and needn't be a level. Weight in a distant band can pull a mark far out, and the centre too.", "Densities of states are of both spins, and are converged to about 5%, except beside narrow peaks and in dips. Those at the Fermi level are averaged over about 0.1 eV, so beside a steep edge they take in its tail.", "The rest of the states lies in shells that aren't named, such as most elements' outer s, or in no orbital, as between the atoms. Most metals' empty p shells aren't projected on, so their neighbours' counts and shares take in part of that weight.", "The d shell of La is wide enough to take in part of the neighbours' states, so its weight in the filled states and at the Fermi level can be too high.", "The f shell of La is empty in the free atom, so its count is mixed in from other states, and its weight in the filled states and at the Fermi level depends much on the projection.", "These states are calculated without spin–orbit coupling, which would split Sb 5p.", "The remaining notes are on the crystal's structure and ground state.", "r²SCAN puts the magnetic metals Cr, Fe and Co too low in energy beside many of their compounds, so one that has been made can seem unstable, most of all where that element is among its competing phases.", "r²SCAN can give a metal moments that are too large, or that the real one lacks, and can choose the wrong order."], "caution": "The crystal's structure or ground state is in some doubt; see the notes after the results.", "values": {"filled_shells": {"La 5d": {"electrons_per_atom": 2.3, "centre_eV": -2.93, "lower_mark_eV": null, "upper_mark_eV": -0.5}, "La 4f": {"electrons_per_atom": 0.2, "centre_eV": -1.8, "lower_mark_eV": -5.3, "upper_mark_eV": -0.3}, "Co 3d": {"electrons_per_atom": 7.9, "centre_eV": -1.77, "lower_mark_eV": -3.7, "upper_mark_eV": -0.7}, "Sb 5s": {"electrons_per_atom": 1.5, "centre_eV": -10.08, "lower_mark_eV": -10.7, "upper_mark_eV": -7.4}, "Sb 5p": {"electrons_per_atom": 3.7, "centre_eV": -3.57, "lower_mark_eV": -5.2, "upper_mark_eV": -1.4}, "As 4s": {"electrons_per_atom": 1.5, "centre_eV": -11.57, "lower_mark_eV": -12.8, "upper_mark_eV": -7.4}, "As 4p": {"electrons_per_atom": 3.5, "centre_eV": -3.94, "lower_mark_eV": -6.4, "upper_mark_eV": -1.3}}, "states_at_the_fermi_level_per_eV_per_atom": 0.41, "mean_states_per_eV_per_atom_in_ranges_from_the_fermi_level": {"−1.5 to 0 eV": 1.41, "−0.3 to 0 eV": 0.44, "0 to 0.3 eV": 0.45, "0 to 1.5 eV": 0.5}, "shares_at_the_fermi_level_percent": {"Co 3d": 53, "La 5d": 16, "Sb 5p": 11, "As 4p": 9, "La 4f": 4, "As 4s": 1, "Sb 5s": 1, "the rest": 6}, "states_at_the_fermi_level_per_eV_per_atom_of_its_element": {"La 5d": 0.33, "La 4f": 0.076, "Co 3d": 0.55, "Sb 5s": 0.012, "Sb 5p": 0.22, "As 4s": 0.016, "As 4p": 0.17}}, "structure": {"origin_choice": 2, "cell": {"a": 4.349, "c": 9.833}, "sites": [["La", "2c", 0.25, 0.25, 0.2677], ["Co", "2a", 0.75, 0.25, 0], ["Co", "2c", 0.25, 0.25, 0.5971], ["Sb", "2c", 0.25, 0.25, 0.8593], ["As", "2b", 0.75, 0.25, 0.5]], "relaxed_in": "r²SCAN", "starting_structure": "a calculated one from the Open Quantum Materials Database"}, "ground_state": {"method": "r²SCAN", "program": "our DFT code", "energy_above_hull_meV_per_atom": 137, "magnetic_order": "ferromagnetic", "kind_of_order_is_decided_in_this_method": false}, "notes_on_the_results": {"notes": ["Part of La 5d lies far down, among the s bands, which pull its lower mark down to −9.0 eV, so that isn't given as a value.", "Within 1.5 eV of the Fermi level the density of states, per eV and atom and averaged over about 0.1 eV, is highest (2.49) at −1.45 eV. It stays above half of that from −1.63 to −0.68 eV, which reaches beyond those 1.5 eV. Within 1.5 eV of the Fermi level it is lowest (0.27) at +0.75 eV.", "The remaining notes are on the crystal's structure and ground state.", "The magnetic order is undecided, since the lowest states are too close to rank with confidence.", "A distortion to a lower symmetry strains the crystal by up to 1.1%, which is averaged out in the structure that is given."]}, "run_times": {"this_property": ["Our DFT code, r²SCAN single point with density of states (20 atoms, 6×6×6 k-mesh, 12×12×12 k-mesh for the density of states, spin-polarised): 4.7 min on 16 vCPUs (AMD EPYC)."]}}